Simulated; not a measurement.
{"formula": "Co2RuIr9", "space_group": "P4/mmm", "property": "Bader charges", "method": {"name": "r²SCAN, with Bader's analysis of the density", "program": "our DFT code", "known_error": "In our tests on over 100 crystals, our DFT code's and VASP's mean charges of an element differed by 0.01 e in the median, and by about 0.3 e at most, in perchlorates, where our DFT code's match a calculation with all the electrons."}, "notes": ["Sites are numbered by element in the order of the structure's list, and are given only where an element's atoms differ by 0.05 e or more.", "A Bader charge is not an oxidation state: in a salt it's usually smaller, and in an alloy it also counts how the atoms share the space.", "Our own script averages the atoms' charges, and gives any maximum of the density on a bond between two like atoms of a non-metal or metalloid to those atoms.", "Electrons between the atoms, as in an electride, count as an atom's unless the density has a maximum there.", "The values leave out spin–orbit coupling.", "The remaining notes are on the crystal's structure and ground state.", "r²SCAN puts the magnetic metals Cr, Fe and Co too low in energy beside many of their compounds, so one that has been made can seem unstable, most of all where that element is among its competing phases.", "r²SCAN can give a metal moments that are too large, or that the real one lacks, and can choose the wrong order."], "values": {"mean_charges_e": {"Co": 0.62, "Ru": 0.41, "Ir": -0.18}, "charges_of_unlike_sites_e": {"Ir1": -0.12, "Ir2": -0.22, "Ir3": -0.22, "Ir4": -0.16}, "mean_basin_volumes_Å3": {"Co": 9.3, "Ru": 12.2, "Ir": 14.8}}, "structure": {"cell": {"a": 3.798, "c": 11.404}, "sites": [["Co", "2g", 0, 0, 0.3383], ["Ru", "1a", 0, 0, 0], ["Ir", "1c", 0.5, 0.5, 0], ["Ir", "2e", 0, 0.5, 0.5], ["Ir", "2h", 0.5, 0.5, 0.3334], ["Ir", "4i", 0, 0.5, 0.1673]], "relaxed_in": "r²SCAN", "starting_structure": "a calculated one from the Alexandria database"}, "ground_state": {"method": "r²SCAN", "program": "our DFT code", "energy_above_hull_meV_per_atom": 26, "magnetic_order": "antiferromagnetic"}, "run_times": {"this_property": ["Our DFT code, r²SCAN single point with Bader charges (24 atoms, 400 k-points, spin-polarised): 2.1 min on 16 vCPUs (AMD EPYC)."]}}